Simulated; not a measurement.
{"formula": "BaRu2P2", "space_group": "I4/mmm", "property": "optical response and colour of a metal", "method": {"name": "r²SCAN", "program": "dft", "known_error": "In our tests on 21 metals, its reflectance near 633 nm missed the measured one by 4 percentage points in the median, but by 19 to 28 in copper, TiN and AuAl₂, and in an earlier test by 38 in VN."}, "notes": ["The spectrum is that of independent particles, without local fields or spin–orbit coupling. The free electrons' damping isn't calculated, but taken as 0.1 eV. The transitions between bands are smeared by 0.1 eV, and their lifetimes, which would smooth peaks and dips, are left out.", "A reflectance is a flat surface's at normal incidence, and the colour is that of its mirror reflection in daylight. They and ε are means over polarisations. The film is free-standing and has that mean ε, and the sunlight is AM1.5G. The sphere is far smaller than the wavelength, and a value for a range is a mean over photon energy. The dip is the lowest clear local minimum from 390 to 750 nm, and its place is only rough.", "The lowest plasmon is taken as the first energy at which ε₁ rises through zero with an ε₂ under 2, or under 5 if that zero is sharp. The strongest peak of energy loss can lie far higher. Over 8 eV ε₁ often grazes zero, so the plasmon can be many eV wide, and another zero could have counted. Its energy hasn't been tested against measurement."], "structure": {"cell": {"a": 4.035, "c": 12.238}, "sites": [["Ba", "2a", 0, 0, 0], ["Ru", "4d", 0, 0.5, 0.25], ["P", "4e", 0, 0, 0.3423]], "relaxed_in": "r²SCAN", "starting_structure": "a calculated one from the Materials Project"}, "values": {"unscreened_plasma_energy_of_free_electrons_eV": 3.35, "least_unscreened_plasma_energy_over_polarisations_eV": 2.6, "polarisation_of_plasmon_and_onset": "across c", "lowest_plasmon_eV": 13.78, "interband_onset_eV": null, "reflectance_percent": {"450 nm": 39, "550 nm": 40, "633 nm": 48, "650 nm": 49}, "permittivity_at_633_nm": {"ε1": 2.2, "ε2": 15}, "dip_in_reflectance": {"wavelength_nm": 440, "reflectance_percent": 38}, "interband_ε2": {"0.5 eV": 5.2, "0.75 eV": 8.1, "1 eV": 13, "1.25 eV": 14, "1.5 eV": 17, "2 eV": 14, "3 eV": 14, "5 eV": 8.0}, "colour_CIELAB": {"L*": 70, "a*": 5, "b*": 2, "C*": 5}, "sunlight_absorbed_by_an_opaque_piece_percent": 55, "daylight_through_a_10_nm_film_percent": 35, "width_of_hyperbolic_range_eV": 0.02, "absorption_of_a_small_sphere_in_water_um2_per_um3": {"400 to 700 nm": 17, "700 to 1350 nm": 5.3}, "mean_interband_ε2_from_800_to_2500_nm": 12}, "ground_state": {"method": "r²SCAN", "program": "dft", "energy_above_hull_meV_per_atom": 0, "magnetic_order": "none"}, "notes_on_the_results": {"notes": ["The free electrons' plasma energy is 3.35 eV (3.7 across c and 2.6 along c). The plasmon is given for light polarised across c, where the crystal conducts best. That polarisation's ε₁ first rises through zero at 0.81 eV, but with an ε₂ of 10 that is too damped to count as a plasmon. The lowest zero that is sharp, or has little loss, is the plasmon at 13.78 eV.", "Up to 8 eV, the mean ε₂ of the transitions between bands has local peaks of 18 at 1.7 eV and 8.5 at 5.2 eV. For light polarised across c, the ε₂ of the transitions between bands is already over 1 at 0.3 eV, the lowest energy that is looked at, so no onset is given. A clear window, in which it stays under 1 just above the plasmon, is looked for only where the plasmon lies under 5 eV.", "At 633 nm, by axis, ε is 5.0 + 16i across c and −3.5 + 13i along c. Depending on the polarisation, it reflects 46% across c and 53% along c, a contrast of 7 points.", "Between 0.5 and 5 eV, a small sphere of it in water absorbs with its most prominent peak at 4.52 eV, where its cross-section for each volume is 40 μm² per μm³ and ε is 0.78 + 6.4i for the polarisation that absorbs most. The sphere's plasmon needs ε₁ near −3.5 and a small ε₂.", "From 5.18 eV to 6.34 eV, ε₁ is negative for one polarisation and positive for another, and that is the widest of several such stretches. But to count as hyperbolic it has to be larger in size than ε₂ in both, and no such range is 0.05 eV wide. Within that stretch it comes nearest at 5.68 eV, where ε is −1.1 + 6.3i across c and 6.3 + 6.5i along c."]}, "run_times": {"this_property": ["r²SCAN single point with independent-particle optics (5 atoms, 576 k-points, 45 empty bands): 2.0 min on 4 vCPUs (AMD EPYC)."]}}